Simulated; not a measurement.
{"formula": "Ti6Rh7Al16", "space_group": "Fm-3m", "property": "Bader charges", "method": {"name": "r²SCAN, with Bader's analysis of the density", "program": "our DFT code", "known_error": "In our tests on over 100 crystals, our DFT code's and VASP's mean charges of an element differed by 0.01 e in the median, and by about 0.3 e at most, in perchlorates, where our DFT code's match a calculation with all the electrons."}, "notes": ["Sites are numbered by element in the order of the structure's list, and are given only where an element's atoms differ by 0.05 e or more.", "A Bader charge is not an oxidation state: in a salt it's usually smaller, and in an alloy it also counts how the atoms share the space.", "Our own script averages the atoms' charges, and gives any maximum of the density on a bond between two like atoms of a non-metal or metalloid to those atoms.", "Electrons between the atoms, as in an electride, count as an atom's unless the density has a maximum there."], "caution": "The crystal's structure or ground state is in some doubt; see the notes after the results.", "structure": {"cell": {"a": 12.044}, "sites": [["Ti", "24e", 0.321, 0, 0], ["Rh", "4a", 0, 0, 0], ["Rh", "24d", 0, 0.25, 0.25], ["Al", "32f", 0.1199, 0.1199, 0.1199], ["Al", "32f", 0.341, 0.341, 0.341]], "relaxed_in": "r²SCAN", "starting_structure": "a calculated one from the Materials Project"}, "values": {"mean_charges_e": {"Ti": 1.11, "Rh": -4.29, "Al": 1.46}, "charges_of_unlike_sites_e": {"Rh1": -4.21, "Rh2": -4.3, "Al1": 1.72, "Al2": 1.2}, "mean_basin_volumes_Å3": {"Ti": 12.5, "Rh": 32.7, "Al": 8.3}}, "ground_state": {"method": "r²SCAN", "program": "our DFT code", "energy_above_hull_meV_per_atom": 19, "magnetic_order": "ferromagnetic", "kind_of_order_is_decided_in_this_method": false}, "notes_on_the_results": {"notes": ["The remaining notes are on the crystal's structure and ground state.", "The magnetic order is undecided, since the lowest states are too close to rank with confidence. DFT often gives a metal weak moments that the real one lacks, so this one's may not be real."]}, "run_times": {"this_property": ["Our DFT code, r²SCAN single point with Bader charges (29 atoms, 6×6×6 k-mesh, spin-polarised): 41 s on 16 vCPUs (AMD EPYC)."]}}